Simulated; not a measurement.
{"series": "Permittivity and gap: Ruddlesden–Popper Sr₂TiO₄ with 2 La for Sr in 4 formula units, made neutral, in the lowest arrangement found, stress-free", "what_changes": "what makes it neutral", "about": "These values are gathered from the members' own records, and the series may have further members that aren't given here. A pair of members is compared in the methods that have both. The methods disagree on it if two put it in opposite orders, each by more than any stated margin, and it's otherwise too close to tell if one is within that margin. Signs are counted likewise. A percentage is null where the mean size is within the margin. Agreement between methods doesn't show that they're right.", "quantities": [{"quantity": "1000 over the mean static permittivity", "methods_and_checks": ["DFT in VASP at 0 K, in small ordered cells, from structures that the learned potential PET-MAD proposed. Each functional has its own relaxations. A ferroelectric cell's permittivity is that of one frozen domain. So a dopant or strain that makes it more polar can lower it here, and yet raise it at room temperature, by bringing the Curie point nearer. No such permittivity has a check against measurements. Of the checks against measurements that bear on such cells, r²SCAN+rVV10 passed 2 and missed 3, as the members' records say. It missed the check of changes with doping and alloying. A doped cell is one arrangement in one shape of cell, either of which can decide the sign of a change."], "members": [{"member": "2 Al for Ti", "note": "As the cell repeats, its added La and Al atoms form endless rows of sites under 4 Å apart.", "r²SCAN+rVV10": 41.6, "PBEsol": 33.9, "LDA": 39.3}, {"member": "2 Na for Sr", "note": "As the cell repeats, its added La and Na atoms form endless sheets of sites under 4 Å apart. By formal charges, its ions' shifts give a polarisation in µC/cm² of 6.5 in r²SCAN+rVV10, 7.1 in PBEsol and 7.4 in the LDA.", "r²SCAN+rVV10": 27.7, "PBEsol": 25.5, "LDA": 28.6}, {"member": "2 Sc for Ti", "note": "As the cell repeats, its added La and Sc atoms form endless rows of sites under 4 Å apart. By formal charges, its ions' shifts give a polarisation in µC/cm² of 5.8 in r²SCAN+rVV10, 6.3 in PBEsol and 6 in the LDA.", "r²SCAN+rVV10": 38.7, "PBEsol": 37.4, "LDA": 39.7}], "agreement": {"margin": 0.5, "all methods": {"on_each_member's_sign": {"agree": 3, "disagree": 0}, "on_each_pair's_order": {"agree": 2, "disagree": 1}}, "PBEsol against r²SCAN+rVV10": {"on_each_member's_sign": {"agree": 3, "disagree": 0}, "on_each_pair's_order": {"agree": 2, "disagree": 1}, "mean_difference": -3.73, "mean_absolute_difference_as_percent_of_the_mean_size": 10.4, "mean_absolute_difference_in_changes_between_members_as_percent_of_their_mean_size": 46.0}, "LDA against r²SCAN+rVV10": {"on_each_member's_sign": {"agree": 3, "disagree": 0}, "on_each_pair's_order": {"agree": 2, "disagree": 0, "too_close_to_tell": 1}, "mean_difference": -0.133, "mean_absolute_difference_as_percent_of_the_mean_size": 3.9, "mean_absolute_difference_in_changes_between_members_as_percent_of_their_mean_size": 23.7}}}, {"quantity": "the permittivity between fields of ±1 MV/cm along the most polarisable axis", "methods_and_checks": ["DFT in VASP at 0 K, in small ordered cells, from structures that the learned potential PET-MAD proposed. Each functional has its own relaxations. Of the checks against measurements that bear on such cells, r²SCAN+rVV10 passed none and missed 1, as the members' records say. A doped cell is one arrangement in one shape of cell, either of which can decide the sign of a change."], "members": [{"member": "2 Al for Ti", "note": "As the cell repeats, its added La and Al atoms form endless rows of sites under 4 Å apart.", "r²SCAN+rVV10": 26.2, "PBEsol": 33.8, "LDA": 28.8}, {"member": "2 Na for Sr", "note": "As the cell repeats, its added La and Na atoms form endless sheets of sites under 4 Å apart.", "PBEsol": 50.2, "LDA": 44.4}, {"member": "2 Sc for Ti", "note": "As the cell repeats, its added La and Sc atoms form endless rows of sites under 4 Å apart.", "r²SCAN+rVV10": 29.0, "PBEsol": 29.9, "LDA": 28.1}]}, {"quantity": "the gap, in eV", "methods_and_checks": ["DFT in VASP at 0 K, in small ordered cells, from structures that the learned potential PET-MAD proposed. Each functional has its own relaxations, but for the hybrids and any G₀W₀, which are on the r²SCAN+rVV10 structures. Of the checks against measurements that bear on such cells, HSE06 passed 1 and missed none, as the members' records say. A doped cell is one arrangement in one shape of cell, either of which can decide the sign of a change."], "members": [{"member": "2 Al for Ti", "note": "As the cell repeats, its added La and Al atoms form endless rows of sites under 4 Å apart.", "r²SCAN+rVV10": 3.5, "PBEsol": 3.09, "LDA": 3.1, "HSE06": 4.75, "dielectric-dependent hybrid": 5.2}, {"member": "2 Na for Sr", "note": "As the cell repeats, its added La and Na atoms form endless sheets of sites under 4 Å apart.", "r²SCAN+rVV10": 2.57, "PBEsol": 2.12, "LDA": 2.1, "HSE06": 3.71, "dielectric-dependent hybrid": 4.01}, {"member": "2 Sc for Ti", "note": "As the cell repeats, its added La and Sc atoms form endless rows of sites under 4 Å apart.", "r²SCAN+rVV10": 3.43, "PBEsol": 2.93, "LDA": 2.91, "HSE06": 4.64, "dielectric-dependent hybrid": 5.02}], "agreement": {"margin": 0.02, "all methods": {"on_each_member's_sign": {"agree": 3, "disagree": 0}, "on_each_pair's_order": {"agree": 3, "disagree": 0}}, "PBEsol against r²SCAN+rVV10": {"on_each_member's_sign": {"agree": 3, "disagree": 0}, "on_each_pair's_order": {"agree": 3, "disagree": 0}, "mean_difference": -0.453, "mean_absolute_difference_as_percent_of_the_mean_size": 14.3, "mean_absolute_difference_in_changes_between_members_as_percent_of_their_mean_size": 9.7}, "LDA against r²SCAN+rVV10": {"on_each_member's_sign": {"agree": 3, "disagree": 0}, "on_each_pair's_order": {"agree": 3, "disagree": 0}, "mean_difference": -0.463, "mean_absolute_difference_as_percent_of_the_mean_size": 14.6, "mean_absolute_difference_in_changes_between_members_as_percent_of_their_mean_size": 12.9}, "HSE06 against r²SCAN+rVV10": {"on_each_member's_sign": {"agree": 3, "disagree": 0}, "on_each_pair's_order": {"agree": 3, "disagree": 0}, "mean_difference": 1.2, "mean_absolute_difference_as_percent_of_the_mean_size": 37.9, "mean_absolute_difference_in_changes_between_members_as_percent_of_their_mean_size": 11.8}, "dielectric-dependent hybrid against r²SCAN+rVV10": {"on_each_member's_sign": {"agree": 3, "disagree": 0}, "on_each_pair's_order": {"agree": 3, "disagree": 0}, "mean_difference": 1.58, "mean_absolute_difference_as_percent_of_the_mean_size": 49.8, "mean_absolute_difference_in_changes_between_members_as_percent_of_their_mean_size": 28.0}}}]}